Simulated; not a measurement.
{"property": "formation energy and charge levels of a defect in a 2D semiconductor or insulator", "host": "monolayer h-BN (honeycomb)", "formula": "BN", "defect": "Ag on a site of N", "symbol": "Ag_N", "series": ["Atoms on a site of N, in monolayer h-BN, with what is put in changing", "Monolayers with Ag on the site of an anion, with the host changing"], "method": "Plane-wave PAW DFT in our DFT code, on a free-standing monolayer that repeats only in its plane, with no symmetry and no vibrations. r²SCAN+rVV10 made 75 rough relaxations in a cell of 50 sites at one k-point, from different sites, remade bonds, random moves and net spins, and from the lowest neutral shapes among 120 relaxations in the learned potential PET-MAD and in another. r²SCAN+rVV10 relaxed the lowest few at each charge in the main cell of 162 sites at Γ, and HSE06, which has no dispersion here, relaxed the lowest few of those, and each charge's shape at the next. r²SCAN+rVV10 also tried HSE06's lowest. rev-vdW-DF2 relaxed only r²SCAN+rVV10's lowest, or failing that HSE06's. Each of these three functionals has its own lattice, which is held. Forces were brought under 0.025 eV/Å. The charges from −2 to +2 were tried. The screened hybrid is a single point on HSE06's structure. It is r²SCAN with a share of exact exchange that follows the sheet's calculated screening, from 18% at short range to 100% at long range. Spin–orbit coupling is only in the values that name it, which are single points with any moment along the normal. Each listed charge's lowest state in the main cell was tested by our DFT code's search for lower electronic states. A charged cell is corrected to a lone defect by our own form of the dielectric-slab correction (after Komsa and others, Phys. Rev. X 4, 031044), with r²SCAN+rVV10's static polarisabilities and the far atoms' potentials.", "lab_check_and_known_error": "This kind missed its lab check for levels, sites and ionisation energies, and passed it for the type of doping. The levels were measured by tunnelling in Mo and W dichalcogenides on substrates, while these sheets are free, and are themselves uncertain by 0.1 to 0.35 eV. With spin–orbit shifts added, HSE06's one-electron levels missed 21 measured depths by 0.30 eV on average (14% of the gap, against a mark of 10%), mostly by being shallower, and ordered 87% of clearly different pairs rightly. Its charge transition levels missed 12 by 0.29 eV (15%), the screened hybrid's by 0.27 (14%), and both ordered only 55% rightly. HSE06 had the measured type of doping in 24 of 26 cases, and the site, shape or spin in 10 of 14, some of them measured on thicker crystals, and two hosts' ionisation energies missed by 3% on average. Before doubtful measurements were set aside those were 25 of 29, 10 of 15 and, for three hosts, 6%. No formation energy was checked against a measurement. In r²SCAN+rVV10, and mostly in Mo and W dichalcogenides, a cell about twice as large moved formation energies and levels by 0.02 eV on average (under 1% of the mean energy or gap), though a shallow carrier's can move by 0.2. In that functional VASP repeated 49 formation energies to 0.02 eV on average (0.7% of their mean size), and 99 levels to under 0.01 eV (0.3% of the gap). In 59 cases from across this kind, a search with three times the starts found an HSE06 state that was over 0.1 eV lower (4% of a typical gap) at 10 of 195 charges, by up to 0.85 eV, though at none in a Mo or W dichalcogenide.", "definitions": "A defect counts as named while its guests stay near their sites and no other atom leaves its own by most of a bond. Other defects of the same atoms, such as swaps, weren't searched in full. Charge transition levels are thermodynamic, between the lowest shapes and spins found at each charge, and include the weakly screened energy of charging a sheet in vacuum. Of the band gaps, only the screened hybrid's and G₀W₀'s have that energy too, so a level just beyond another method's edge (a negative depth) can be inside a free sheet's gap. The screened hybrid's depths can be a few tenths of an eV too large, as its gap is mostly wider than G₀W₀'s and lacks spin–orbit coupling. A substrate or a dielectric would narrow the gap, and make donors and acceptors shallower. A carrier spreads over the cell if its mean weight on the outer half of the atoms is over 60% of that on all. A charge that is only such a carrier isn't counted, and a method that doesn't hold a charge has no value for its levels. A defect that is positive at mid-gap acts as a donor, and one that is negative as an acceptor, while a neutral one may still be a deep trap. There two charges are given where a level lies within 0.1 eV, and a neutral defect's spread carrier counts as given up. The screening length is 2π times the in-plane polarisability. One-electron levels are Kohn–Sham eigenvalues above that method's valence band, aligned by the far atoms with no charge correction. They're among the ten bands on either side of the last filled one, less those that spread over the cell. Without spin or spin–orbit coupling each holds two electrons. HSE06's solid reservoirs have r²SCAN+rVV10's cells, which are scaled to its own minimum unless they hold layers, chains or molecules. In a limit that is rich in one of the host's elements, the monolayer sets the other's, and no further compound is considered. A method in which the monolayer is unstable against its elements has no such limits. Heights count from the bent sheet, and nearest atoms are in Å from the defect's middle, with z along the normal. Moments are Hirshfeld's. A small v is a vacancy.", "notes": ["The bottom of this sheet's conduction band is a weakly bound state near the vacuum level, so depths from it are less sure.", "At the charge -2, HSE06 didn't hold a further electron at the defect."], "host_values": {"lattice_constants_Å": {"HSE06": [2.495], "r²SCAN+rVV10": [2.499], "rev-vdW-DF2": [2.509]}, "bonds_in_HSE06_Å": {"B–N": [1.44]}, "band_gap_eV": {"HSE06": 5.67, "screened hybrid": 7.72, "r²SCAN+rVV10": 5.21, "rev-vdW-DF2": 4.36, "r²SCAN+rVV10 with spin–orbit coupling": 5.21, "G₀W₀ from r²SCAN, on HSE06's structure": 7.34}, "valence_band_from_the_vacuum_eV": {"HSE06": -6.57, "screened hybrid": -7.85, "r²SCAN+rVV10": -6.04, "rev-vdW-DF2": -5.97, "r²SCAN+rVV10 with spin–orbit coupling": -6.04}, "static_screening_length_in_r²SCAN+rVV10_Å": 8.6, "formation_energy_eV_per_formula_unit": {"HSE06": -2.67, "r²SCAN+rVV10": -2.69, "rev-vdW-DF2": -2.55}}, "formation_energy_when_neutral_eV": {"from fcc Ag and N₂ gas": {"HSE06": 8.63, "r²SCAN+rVV10": 8.95, "rev-vdW-DF2": 8.27}, "on the two limits": "They are lower bounds, since a guest's own compounds with the host's elements may form first, which can raise them by several eV.", "B-rich, with Ag from fcc Ag": {"HSE06": 5.96, "r²SCAN+rVV10": 6.26, "rev-vdW-DF2": 5.72}, "N-rich, with Ag from fcc Ag": {"HSE06": 8.63, "r²SCAN+rVV10": 8.95, "rev-vdW-DF2": 8.27}}, "charge_with_the_Fermi_level_at_mid_gap": {"HSE06": "0", "screened hybrid": "0", "r²SCAN+rVV10": "0", "rev-vdW-DF2": "0"}, "charges_stable_within_the_gap": {"HSE06": [1, 0, -1], "screened hybrid": [2, 1, 0, -1]}, "charge_transition_levels": [{"transition": "(+2/+1)", "from_the_vacuum_eV": {"HSE06": -7.22, "screened hybrid": -7.27, "r²SCAN+rVV10": -7.19, "rev-vdW-DF2": -7.31, "r²SCAN+rVV10 with spin–orbit coupling": -7.19}, "above_the_valence_band_eV": {"HSE06": -0.65, "screened hybrid": 0.58, "r²SCAN+rVV10": -1.15, "rev-vdW-DF2": -1.34, "r²SCAN+rVV10 with spin–orbit coupling": -1.15}, "below_the_conduction_band_eV": {"HSE06": 6.32, "screened hybrid": 7.14, "r²SCAN+rVV10": 6.35, "rev-vdW-DF2": 5.7, "r²SCAN+rVV10 with spin–orbit coupling": 6.35}}, {"transition": "(+1/0)", "from_the_vacuum_eV": {"HSE06": -5.2, "screened hybrid": -5.16, "r²SCAN+rVV10": -5.02, "rev-vdW-DF2": -5.33, "r²SCAN+rVV10 with spin–orbit coupling": -5.02}, "above_the_valence_band_eV": {"HSE06": 1.37, "screened hybrid": 2.68, "r²SCAN+rVV10": 1.02, "rev-vdW-DF2": 0.64, "r²SCAN+rVV10 with spin–orbit coupling": 1.02}, "below_the_conduction_band_eV": {"HSE06": 4.3, "screened hybrid": 5.04, "r²SCAN+rVV10": 4.19, "rev-vdW-DF2": 3.72, "r²SCAN+rVV10 with spin–orbit coupling": 4.18}}, {"transition": "(0/-1)", "caution": "Some of these results are doubtful; see the notes after them.", "from_the_vacuum_eV": {"HSE06": -1.38, "screened hybrid": -1.41, "r²SCAN+rVV10": -1.47, "rev-vdW-DF2": -1.69, "r²SCAN+rVV10 with spin–orbit coupling": -1.48}, "above_the_valence_band_eV": {"HSE06": 5.19, "screened hybrid": 6.43, "r²SCAN+rVV10": 4.57, "rev-vdW-DF2": 4.28, "r²SCAN+rVV10 with spin–orbit coupling": 4.56}, "below_the_conduction_band_eV": {"HSE06": 0.47, "screened hybrid": 1.29, "r²SCAN+rVV10": 0.64, "rev-vdW-DF2": 0.08, "r²SCAN+rVV10 with spin–orbit coupling": 0.64}, "notes_on_the_results": {"caution": ["In HSE06 and rev-vdW-DF2 electrons reach far into the cell's vacuum, so that state may not be bound."]}}], "agreement_of_the_methods": "HSE06, r²SCAN+rVV10 and rev-vdW-DF2 agree on the sign of the formation energy from the elements, and span 0.68 eV, or 8% of the largest. HSE06, screened hybrid, r²SCAN+rVV10 and rev-vdW-DF2 agree on its charge at mid-gap. From the vacuum, the 4 functionals' (+2/+1) levels span 0.12 eV, or 2% of HSE06's gap. From the vacuum, the 4 functionals' (+1/0) levels span 0.31 eV, or 5% of HSE06's gap. From the vacuum, the 4 functionals' (0/-1) levels span 0.31 eV, or 5% of HSE06's gap.", "states": [{"charge": 2, "method": "HSE06", "net_spin_μB": 0, "structure": "One Ag lies 1.69 Å along the normal from a site of N, with 3 B at 2.27 Å. The sheet bends by 0.5 Å across the cell.", "Bader_charges_e": ["Ag +0.15"], "one_electron_levels_in_the_gap_eV": {"HSE06": ["1.52: empty, 54% on Ag, 32% on B, 14% on N", "2.57 (×2): empty, 53% on B, 28% on Ag, 19% on N", "3.62: empty, 57% on B, 26% on Ag, 17% on N", "4.78 (×2): empty, 73% on B, 23% on N", "5.30 (×2): empty, 70% on B, 26% on N", "5.40: empty, 59% on B, 39% on N", "5.48: empty, 75% on B, 25% on N"], "r²SCAN+rVV10 with spin–orbit coupling": ["0.91 (×2): empty", "1.73 (×2): empty", "1.85 (×2): empty", "3.06 (×2): empty", "4.03 (×4): empty", "4.57 (×4): empty", "4.73 (×2): empty", "4.79 (×2): empty"]}, "charge_correction_eV": 3.7, "nearest_atoms": ["Ag 0.01 0.00 -2.14", "B 0.00 -1.62 -0.54", "B 1.40 0.81 -0.54", "B -1.41 0.81 -0.56", "N 1.26 -2.17 -0.40", "N 2.51 0.00 -0.40", "N 1.25 2.18 -0.41", "N -1.27 -2.17 -0.41", "N -1.25 2.18 -0.43", "N -2.52 0.00 -0.43", "B 2.53 -1.46 -0.35", "B 0.00 2.92 -0.37", "B -2.54 -1.46 -0.37"]}, {"charge": 1, "method": "HSE06", "net_spin_μB": 1, "structure": "One Ag lies 1.91 Å along the normal from a site of N, with 3 B at 2.36 Å. The sheet bends by 0.2 Å across the cell.", "largest_moments_μB": ["Ag 0.50", "B 0.09", "B 0.09", "B 0.09"], "Bader_charges_e": ["Ag -0.01"], "one_electron_levels_in_the_gap_eV": {"HSE06": ["1.35: up, filled, 49% on Ag, 33% on B, 18% on N", "3.88 (×3): up, empty, 52% on B, 31% on Ag, 16% on N", "5.40 (×2): up, empty, 74% on B, 21% on N, 5% on Ag", "2.53: down, empty, 43% on B, 40% on Ag, 17% on N", "4.12 (×2): down, empty, 57% on B, 25% on Ag, 18% on N", "4.48: down, empty, 43% on B, 42% on Ag, 14% on N"], "r²SCAN+rVV10 with spin–orbit coupling": ["1.04: filled", "2.05: empty", "2.89: empty", "3.00: empty", "3.16: empty", "3.28: empty", "3.34: empty", "4.01: empty", "4.62 (×2): empty", "4.95 (×2): empty", "5.05 (×2): empty", "5.10 (×2): empty", "5.17 (×2): empty", "5.20: empty"]}, "charge_correction_eV": 0.9, "nearest_atoms": ["Ag 0.00 0.00 -2.08", "B -1.27 0.74 -0.23", "B 0.00 -1.47 -0.24", "B 1.28 0.74 -0.25", "N -2.47 0.00 -0.13", "N -1.24 -2.13 -0.13", "N -1.23 2.15 -0.15", "N 1.25 -2.13 -0.15", "N 2.48 0.00 -0.15", "N 1.23 2.15 -0.16", "B -2.50 -1.45 -0.10", "B 2.51 -1.45 -0.13", "B 0.00 2.90 -0.13"]}, {"charge": 0, "method": "HSE06", "net_spin_μB": 0, "structure": "One Ag lies 2.30 Å along the normal and 0.16 Å sideways from a site of N, with 1 B at 2.16 Å. From it, that site's other neighbours are 2 B at 2.85 Å. Around a taken site of N, B–B has closed from 2.50 to 2.07 Å. The sheet bends by 0.5 Å across the cell.", "Bader_charges_e": ["Ag -0.09"], "one_electron_levels_in_the_gap_eV": {"HSE06": ["1.62: filled, 41% on Ag, 41% on B, 18% on N", "4.48: empty, 60% on Ag, 31% on B, 9% on N", "4.97: empty, 56% on B, 24% on Ag, 20% on N"], "r²SCAN+rVV10 with spin–orbit coupling": ["1.46 (×2): filled", "3.81 (×2): empty", "4.15 (×2): empty", "5.20 (×2): empty"]}, "nearest_atoms": ["Ag 0.07 0.04 -2.53", "B -0.19 -1.30 -0.02", "B -1.22 0.48 -0.02", "B 1.30 0.75 -0.90", "N -1.23 1.98 -0.03", "N 1.10 -2.06 -0.03", "N -2.56 -0.08 -0.03", "N -1.35 -2.18 -0.03", "N 2.45 -0.02 -0.49", "N 1.21 2.12 -0.49", "B 2.40 -1.42 -0.22", "B -0.03 2.78 -0.21", "B -2.61 -1.51 -0.02"]}, {"charge": -1, "method": "HSE06", "net_spin_μB": 1, "structure": "One Ag lies 2.45 Å along the normal and 0.24 Å sideways from a site of N, with 1 B at 2.20 Å. From it, that site's other neighbours are 2 B at 3.03 Å. Around a taken site of N, B–B has closed from 2.50 to 1.95 Å. The sheet bends by 0.4 Å across the cell.", "largest_moments_μB": ["Ag 0.55", "B 0.11", "B 0.11"], "Bader_charges_e": ["Ag -0.41"], "one_electron_levels_in_the_gap_eV": {"HSE06": ["0.42: up, filled, 86% on N, 14% on B", "2.45: up, filled, 42% on Ag, 41% on B, 17% on N", "4.52: up, filled, 53% on Ag, 36% on B, 10% on N", "0.42: down, filled, 86% on N, 14% on B", "2.67: down, filled, 44% on B, 40% on Ag, 17% on N"], "r²SCAN+rVV10 with spin–orbit coupling": ["0.05 (×2): filled", "0.12: filled", "0.16: filled", "0.40 (×2): filled", "2.23: filled", "2.45: filled", "4.06: filled", "4.93: empty", "5.09: empty"]}, "charge_correction_eV": 1.03, "nearest_atoms": ["Ag 0.11 0.06 -2.62", "B -0.23 -1.26 0.08", "B -1.21 0.43 0.09", "B 1.16 0.67 -0.79", "N -1.26 1.96 0.12", "N 1.06 -2.07 0.12", "N -2.57 -0.10 -0.10", "N -1.37 -2.18 -0.10", "N 2.38 -0.05 -0.39", "N 1.15 2.08 -0.39", "B 2.34 -1.44 -0.09", "B -0.08 2.75 -0.09", "B -2.63 -1.52 -0.15"]}], "lowest_neutral_shapes_of_the_search": [{"method": "r²SCAN+rVV10, roughly, in the small cell", "above_the_lowest_eV": 0.0, "net_spin_μB": 0, "structure": "One Ag lies 2.08 Å along the normal and 0.05 Å sideways from a site of N, with 3 B at 2.13 and 2.61 (×2) Å. Around a taken site of N, B–B has closed from 2.50 to 2.12 Å. The sheet bends by 0.3 Å across the cell."}, {"method": "r²SCAN+rVV10, roughly, in the small cell", "above_the_lowest_eV": 0.17, "net_spin_μB": 0, "structure": "One Ag lies 2.04 Å along the normal and 0.21 Å sideways from a site of N, with 3 B at 2.27 (×2) and 2.70 Å."}], "run_times": ["r²SCAN+rVV10 single point in our DFT code (50 atoms): 9 s on 4 vCPUs (AMD EPYC).", "r²SCAN+rVV10 rough relaxations of the search, up to eight in turn, in our DFT code, 18 runs (50 atoms): 38 to 2,866 s each on 4 vCPUs (AMD EPYC, Intel Xeon).", "relaxations with a learned potential, and not DFT (50 atoms): 11 s on one shared H100.", "relaxations with the learned potential PET-MAD, and not DFT (50 atoms): 369 s on 16 vCPUs (AMD EPYC).", "r²SCAN+rVV10 single point in our DFT code, 6 runs (162 atoms): 28 to 145 s each on 16 vCPUs (AMD EPYC, Intel Xeon).", "r²SCAN+rVV10 relaxation in our DFT code, 10 runs (162 atoms): 134 to 1,570 s each on 16 vCPUs (AMD EPYC, Intel Xeon).", "HSE06 single point in our DFT code (162 atoms): 16 s on one H200.", "HSE06 relaxation in our DFT code, 14 runs (162 atoms): 17 to 51 s each on one H100.", "HSE06 search for a lower electronic state in our DFT code, 5 runs (162 atoms): 32 to 177 s each on one H100.", "r²SCAN+rVV10 search for a lower electronic state in our DFT code, 5 runs (162 atoms): 146 to 11,314 s each on 16 vCPUs (AMD EPYC, Intel Xeon).", "screened hybrid single point in our DFT code (162 atoms): 33 s on one H200.", "screened hybrid single point with a search for a lower electronic state in our DFT code, 4 runs (162 atoms): 37 to 100 s each on one H100.", "rev-vdW-DF2 single point in our DFT code (162 atoms): 27 s on 16 vCPUs (AMD EPYC).", "rev-vdW-DF2 relaxation with a search for a lower electronic state in our DFT code, 4 runs (162 atoms): 123 to 321 s each on 16 vCPUs (AMD EPYC, Intel Xeon).", "r²SCAN+rVV10 spin–orbit single point in our DFT code (162 atoms): 14 s on one H200.", "r²SCAN+rVV10 spin–orbit single point with a search for a lower electronic state in our DFT code, 4 runs (162 atoms): 15 to 27 s each on one H100."]}